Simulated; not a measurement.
{"fragment": "CH2CCHCCH", "formula": "C5H4", "face": "PtSi(011)", "about": "Part of a network of reactions for the thermal atomic layer deposition of PtSi on itself. The slab was cut from the crystal at rev-vdW-DF2's lattice (a = 5.657, b = 3.626, c = 5.967 Å), and is 8.2 Å thick, with its lowest 50% of atoms held and Si outermost. In rev-vdW-DF2 it had the lowest surface energy of 37 endings of 9 low-index faces that aren't polar, each in its smallest cell, at chemical potentials midway between those of the film's equilibria with its two neighbouring solids. In rev-vdW-DF2's tests of this slab with Cl, CO and an adatom, a finer k-mesh than the energies' moved an energy of adsorption by up to 0.02 eV (1.4%), and more held layers by 0.11 eV (9.7%), where the percentages are of those energies' mean size.", "method": "Plane-wave PAW DFT. rev-vdW-DF2 made the structures and vibrations, from starts that learned potentials proposed, and r²SCAN+rVV10, optB88-vdW and RPBE are single points on those structures. optB88-vdW is close kin to rev-vdW-DF2, so their agreement shows little, and RPBE has no dispersion, so it binds large fragments too weakly. A star marks what is adsorbed. Each fragment is alone in its cell on a clean face, where a film that grows is crowded and rough. Energies are electronic, with no zero-point energy unless they say so. The slab is Pt48Si48, with its lowest 48 atoms held, in a cell of 1.58 nm² by 25 Å, with a dipole correction. Its k-mesh is 2×2 shifted for structures and 2×2 shifted for energies, which are extrapolated from a Gaussian smearing of 0.2 eV. Each energy had a search for lower electronic states. rev-vdW-DF2's also tested for a magnet, and the other methods have spin only where it found one. Free molecules and solids were relaxed in rev-vdW-DF2 too, in cells and meshes of their own, and each method has one cutoff for them and the slab. Atoms count as bonded within 1.22 times the sum of their covalent radii plus 0.1 Å, and hollows of different stacking aren't told apart. Wavenumbers are with the slab held still, so by the reduced mass the stretch of a bond to one of its atoms is too low, by up to about half where that atom is much the lighter.", "search": "The learned potential PET-MAD relaxed 112 starts, which were made by docking it at random sites. It then tried 96 changes to the lowest. Another learned potential relaxed 144 more starts. DFT relaxed 5 of the proposed structures.", "known_errors": ["Against 9 binding energies of H, O and small molecules on Ru, Rh and Ir, derived from measurements, the mean absolute error was 0.33 eV (29% of the mean size) in rev-vdW-DF2, 0.49 (43%) in r²SCAN+rVV10, 0.33 (29%) in optB88-vdW and 0.29 (25%) in RPBE. In rev-vdW-DF2, all of them were too strong. RPBE's error is mostly that of NH₃ and two alkanes, which it binds too weakly or not at all. In rev-vdW-DF2, 7 differences between them of over 0.2 eV (0.61 on average) were 25% off, and 100% had the right sign. So rev-vdW-DF2 missed our pass mark (0.2 eV and 25%, with differences under 50% off and 85% right in sign). Trends between faces are barely tested. No measured case had a halogen, a precursor or a large ligand, or was on Mo or a compound.", "A random 75 early fragments were searched again, about three times as hard and from another seed. In rev-vdW-DF2 that found a state over 0.1 eV lower (3% of a mean formation energy) in 6 of them, by at most 0.8 eV. The larger ones among them had had about 50 to 65 starts on PET-MAD, where later ones have 112."], "first_starts_that_became_something_else_on_PET-MAD": {"cyclo[C(CH2)CHCCH]*": 1}, "adsorption_energy_eV": {"reaction": "CH2CCHCCH(g) → CH2CCHCCH*", "rev-vdW-DF2": -3.32, "r²SCAN+rVV10": -3.79, "optB88-vdW": -3.33, "RPBE": -2.44, "range": "1.35 eV, 42% of their mean size (0.47 eV without RPBE)", "signs": "agree"}, "formation_energy_eV": {"reaction": "5 CH4(g) → CH2CCHCCH* + 8 H2(g)", "rev-vdW-DF2": 6.05, "r²SCAN+rVV10": 6.54, "optB88-vdW": 5.91, "RPBE": 7.2, "range": "1.29 eV, 20% of their mean size (0.63 eV without RPBE)", "signs": "agree"}, "desorption": {"about": "Whole, by detailed balance with an ideal gas, assuming that every collision sticks with no barrier, on 15 sites a nm². It may react sooner. The adsorbate's atoms vibrate harmonically on a rigid slab, with imaginary modes and those under 50 cm⁻¹ raised to that, which understates the entropy of what is loosely bound.", "°C": [200, 300, 400], "rev-vdW-DF2_zero_point_change_on_adsorbing_eV": 0.1, "free_energy_of_adsorption_at_10_Pa_eV": {"rev-vdW-DF2": [-1.84, -1.54, -1.25], "r²SCAN+rVV10": [-2.31, -2.01, -1.72], "optB88-vdW": [-1.84, -1.55, -1.26], "RPBE": [-0.96, -0.67, -0.37]}, "log10_rate_constant_per_s": {"rev-vdW-DF2": [-15.5, -9.6, -5.4], "r²SCAN+rVV10": [-20.6, -13.8, -9.0], "optB88-vdW": [-15.6, -9.7, -5.5], "RPBE": [-6.2, -1.9, 1.1], "range": [14.4, 11.9, 10.1], "range_without_RPBE": [5.1, 4.2, 3.6]}}, "in_rev-vdW-DF2": {"bonded": "C to 1 Si (×2)", "bonds_to_the_slab_Å": {"C1–Si(s)": [1.88], "C6–Si(s)": [1.9]}, "own_bonds_Å": {"C1–H2": 1.09, "C1–C3": 1.31, "C3–C4": 1.32, "C4–H5": 1.1, "C4–C6": 1.48, "C6–C7": 1.35, "C7–H8": 1.09, "C7–H9": 1.09}, "bader_charge_e": -1.27, "bader_charges_e": {"C1": -0.58, "H2": 0.09, "C3": -0.31, "C4": 0.08, "H5": 0.07, "C6": -0.65, "C7": -0.04, "H8": 0.04, "H9": 0.03}, "work_function_eV": {"clean": 5.07, "with_it": 4.74}, "largest_move_of_a_slab_atom_Å": 0.08, "wavenumbers_cm-1": "57 70 121 198 247 274 384 412 498 568 598 627 727 821 902 918 1033 1119 1171 1299 1391 1565 1901 3012 3016 3054 3102", "poses_and_their_eV_above_it_on_the_structures_mesh": [["C to 1 Si (×2)", 0.0], ["C to 1 Si (×2)", 0.02], ["C to 1 Si (×2)", 0.11], ["C to 1 Si (×3)", 0.4], ["C to 1 Si (×3); C to 1 Pt", 0.5]], "structure_Å": "C1 0.00 0.00 1.70; H2 0.97 -0.30 2.11; C3 -1.16 -0.28 2.23; C4 -2.43 -0.57 2.47; H5 -3.00 0.07 3.15; C6 -3.14 -1.68 1.82; C7 -4.18 -2.29 2.42; H8 -4.78 -3.06 1.92; H9 -4.48 -2.02 3.44; Si(s) -0.21 0.59 -0.07; Si(s) -2.73 -2.00 -0.01"}, "run_times": ["a search for a fragment's poses with the learned potential PET-MAD (105 atoms): 750 s on 16 vCPUs (Intel Xeon).", "relaxations with a learned potential, and not DFT (105 atoms): 14 s on one shared H100.", "rev-vdW-DF2 relaxation of a slab, 6 runs (96 to 105 atoms): 43 to 1,310 s each on 16 vCPUs (AMD EPYC, Intel Xeon).", "rev-vdW-DF2 single point on a slab, with a search for lower electronic states, 3 runs (96 to 105 atoms): 25 to 1,227 s each on 16 vCPUs (AMD EPYC, Intel Xeon).", "r²SCAN+rVV10 single point on a slab, with a search for lower electronic states, 2 runs (96 to 105 atoms): 137 to 200 s each on 16 vCPUs (AMD EPYC).", "optB88-vdW single point on a slab, with a search for lower electronic states, 2 runs (96 to 105 atoms): 42 to 54 s each on 16 vCPUs (AMD EPYC).", "RPBE single point on a slab, with a search for lower electronic states, 2 runs (96 to 105 atoms): 25 to 48 s each on 16 vCPUs (AMD EPYC, Intel Xeon).", "rev-vdW-DF2 force constants of an adsorbate by finite differences in the DFT code, 2 runs (105 atoms): 462 to 609 s each on 16 vCPUs (AMD EPYC)."]}